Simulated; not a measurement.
{"formula": "CaMg5As4", "space_group": "P-3m1", "property": "surface energy and band edges", "of": {"face": "(1 0 -1 2)", "termination": "Mg, with Mg at 0.11 Å and As at 0.70 Å beneath it as cut"}, "method": {"name": "r²SCAN on a slab, with HSE06 for the band edges that are marked so", "program": "dft", "known_error": "In our tests on ten faces, ionisation energies were on average 0.4 eV off in HSE06 and 0.8 in r²SCAN, and up to 1.1 and 1.7 too low (MgO), and seven faces' affinities 0.3 and 0.4 eV off on average, and up to 0.9 and 1.2; the surface energy is untested."}, "notes": ["The cut breaks 8.9 Mg–As (2.62 to 2.93 Å) and 3.0 Ca–As (3.07 Å) bonds per nm², for the two new faces together.", "The slab is bare and stoichiometric. A learned potential (PET-OMat) chose its cut and starting positions, from which r²SCAN relaxed it, with its middle held. A reconstruction may have been missed.", "The remaining notes are on the crystal's structure and ground state.", "The gap in r²SCAN is typically 20 to 30% too narrow, by our tests."], "values": {"surface_energy_J_per_m2": 0.58, "ionisation_energy_eV": 3.8, "electron_affinity_eV": 2.29, "ionisation_energy_hse06_eV": 3.95, "electron_affinity_hse06_eV": 2.28, "gap_at_face_eV": 1.51, "tensile_surface_stress_averaged_over_directions_N_per_m": 0.8, "outer_atoms_move_out_from_slab_middle_A": {"Mg": -0.24}}, "structure": {"cell": {"a": 4.304, "c": 13.853}, "sites": [["Ca", "1a", 0, 0, 0], ["Mg", "1b", 0, 0, 0.5], ["Mg", "2d", "1/3", "2/3", 0.1895], ["Mg", "2d", "1/3", "2/3", 0.6726], ["As", "2d", "1/3", "2/3", 0.3873], ["As", "2d", "1/3", "2/3", 0.8703]], "relaxed_in": "r²SCAN", "starting_structure": "a calculated one, made by putting other elements into a structure from the Materials Project or the Crystallography Open Database and relaxing it with the learned potential PET-OMat", "slab": {"atoms": 60, "thickness_A": 19.7, "surface_cell": {"a": 4.3, "b": 15.73, "gamma": 90.0}}}, "ground_state": {"method": "r²SCAN", "program": "dft", "energy_above_hull_meV_per_atom": 17, "magnetic_order": "none"}, "run_times": {"this_property": ["The learned potential PET-OMat, first guess at the structure, which DFT may not use (10 atoms): 9 s on 4 vCPUs (AMD EPYC).", "The learned potential PET-OMat, screening and relaxations of candidate slabs, 3 runs (at most 128 atoms): from 45 s (1 face) to 7.6 min (13 faces) on 16 vCPUs, summing to 9.1 min.", "r²SCAN relaxation in a fixed cell, 8 runs (cell with vacuum): from 13 s (20 atoms, 12 k-points, 5 steps) to 87 s (100 atoms, 4 k-points, 5 steps) on 16 vCPUs (AMD EPYC), summing to 5.9 min.", "r²SCAN single point, 8 runs (cell with vacuum): from 12 s (40 atoms, 15 k-points) to 61 s (100 atoms, 6 k-points) on 16 vCPUs (AMD EPYC), summing to 3.4 min.", "r²SCAN single point, 8 runs: from 12 s (10 atoms, 70 k-points) to 24 s (20 atoms, 15 k-points, cell with vacuum) on 4 vCPUs (AMD EPYC), summing to 2.4 min.", "r²SCAN single point with band energies, 4 runs (cell with vacuum): from 46 s (40 atoms, 15 k-points, bands at 26 k-points) to 3.2 min (100 atoms, 6 k-points, bands at 17 k-points) on 16 vCPUs (AMD EPYC), summing to 6.2 min.", "r²SCAN single point with band energies, 2 runs (10 atoms, bands at 1 k-point): 6 s (54 k-points) and 7 s (36 k-points) on 4 vCPUs (AMD EPYC).", "HSE06 single point with band energies (10 atoms, 54 k-points, bands at 1 k-point): 12 s on 16 vCPUs (AMD EPYC).", "HSE06 single point, 4 runs (cell with vacuum): from 25 s (20 atoms, 6 k-points) to 1.8 min (60 atoms, 2 k-points) on 16 vCPUs (AMD EPYC), summing to 3.5 min.", "Together these used 7.7 vCPU-hours.", "These runs were for 4 cuts of its faces together."]}}